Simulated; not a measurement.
{"formula": "Eu3Gd(PO4)4", "space_group": "Cm", "property": "Bader charges", "method": {"name": "r²SCAN, with Bader's analysis of the density", "program": "our DFT code", "known_error": "In our tests on over 100 crystals, our DFT code's and VASP's mean charges of an element differed by 0.01 e in the median, and by about 0.3 e at most, in perchlorates, where our DFT code's match a calculation with all the electrons."}, "notes": ["A Bader charge is not an oxidation state: in a salt it's usually smaller, and in an alloy it also counts how the atoms share the space.", "Our own script averages the atoms' charges, and gives any maximum of the density on a bond between two like atoms of a non-metal or metalloid to those atoms.", "The remaining notes are on the crystal's structure and ground state.", "r²SCAN puts Eu's filled 4f levels too high, which narrows the gap of a compound of divalent Eu or closes it, and its volume can be 5% too small. It also binds trivalent Eu too weakly, by about 0.6 eV for each Eu atom beyond its usual error, in our test against measurement.", "Beside the open 4f shell of trivalent Ce, Eu or Yb, the gap in r²SCAN usually opens at the 4f levels, and was 4 to 8 times too narrow in our tests on five oxides.", "r²SCAN can choose the wrong magnetic order, or give one to a crystal that really has none."], "caution": "The crystal's structure or ground state is in some doubt; see the notes after the results.", "structure": {"cell": {"a": 9.32, "b": 7.027, "c": 9.319, "beta": 97.85}, "sites": [["Eu", "2a", 0, 0, 0], ["Eu", "2a", 0.1244, 0, 0.6264], ["Eu", "2a", 0.4985, 0, 0.5019], ["Gd", "2a", 0.6262, 0, 0.1275], ["P", "2a", 0.2513, 0, 0.2512], ["P", "2a", 0.3765, 0, 0.8781], ["P", "2a", 0.7497, 0, 0.7531], ["P", "2a", 0.8749, 0, 0.3767], ["O", "2a", 0.2128, 0, 0.8871], ["O", "2a", 0.2437, 0, 0.416], ["O", "2a", 0.3854, 0, 0.7143], ["O", "2a", 0.4162, 0, 0.2444], ["O", "2a", 0.7112, 0, 0.3854], ["O", "2a", 0.7427, 0, 0.9179], ["O", "2a", 0.8838, 0, 0.2131], ["O", "2a", 0.9143, 0, 0.7453], ["O", "4b", 0.1742, 0.1734, 0.1748], ["O", "4b", 0.173, 0.3271, 0.6758], ["O", "4b", 0.4537, 0.3283, 0.4555], ["O", "4b", 0.4551, 0.172, 0.9565]], "relaxed_in": "r²SCAN", "starting_structure": "a guess, made by putting other elements into another crystal's structure, and relaxing or resizing it with learned potentials"}, "values": {"mean_charges_e": {"Eu": 2.22, "Gd": 2.29, "P": 3.88, "O": -1.53}, "mean_basin_volumes_Å3": {"Eu": 14.4, "Gd": 13.8, "P": 2.8, "O": 14.6}}, "ground_state": {"method": "r²SCAN", "program": "our DFT code", "energy_above_hull_meV_per_atom": 3, "magnetic_order": "ferromagnetic", "kind_of_order_is_decided_in_this_method": false}, "notes_on_the_results": {"notes": ["The remaining notes are on the crystal's structure and ground state.", "Its Eu has a moment of about 6 μB, which marks it as trivalent, or nearly so. The real trivalent ion has no moment in its ground state, since its orbital moment, which is left out here, cancels its spin. r²SCAN also puts its one empty majority-spin 4f level at or just above the Fermi level, which closes any real gap or makes it far too narrow.", "The magnetic order is undecided, since the lowest states are too close to rank with confidence."]}, "run_times": {"this_property": ["Our DFT code, r²SCAN single point with Bader charges (24 atoms, 128 k-points, spin-polarised): 5.4 min on 16 vCPUs (Intel Xeon)."]}}